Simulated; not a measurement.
{"formula": "CsAgNpBr5", "space_group": "C2/c", "property": "relaxed structure and formation energy", "method": {"name": "r²SCAN+U (U = 1 eV on Np)", "program": "dft", "known_error": "On 18 oxides and halides of Np and Pu in our tests, each left out of the fit of its elements' energies, it missed measured formation enthalpies by 0.04 eV per atom on average, but, partly against estimated enthalpies, it put some halides 0.05 to 0.27 too low."}, "notes": ["A learned potential took the relaxation's first steps, and DFT finished it. No distortion of lower symmetry was looked for, except any that an order of spins or orbitals brings, so the crystal may be unstable against one.", "The values with spin–orbit coupling rest on a further run, with no atom moved and the spins started along c. All the others leave it out.", "The hull is built from a list of measured and predicted phases of these elements, in the same method. Most of those were relaxed by a learned potential and then loosely by DFT, which in a few left the potential's cell as it was.", "The energies of the metals with a U, and of O₂, F₂ and Cl₂, each have a shift that is fitted to measured formation enthalpies.", "In our tests on halides, partly against estimated enthalpies, the method favoured trivalent Np too much, by up to 0.25 eV per atom, which bears on the energy above the hull.", "A label such as Br1 counts that element's sites, in the structure's order.", "The formation energy is relative to bcc Cs, fcc Ag, Np's fitted energy and solid Br₂.", "Our list of phases has no other structure of this formula, so none was compared.", "The moments on neptunium are the spins alone, without the orbital moment, which opposes the spin and is usually as large or larger. The real moments on neptunium, and their order, may be quite different, or they may vanish.", "Neptunium has no stable isotope, so this crystal is radioactive.", "The formation energy isn't corrected for spin–orbit coupling.", "In our tests on NpO₂ and PuO₂, the gap in r²SCAN+U was 0.9 to 1.4 eV too narrow (against the measured gaps in McCleskey et al., J. Appl. Phys. 113, 013515, 2013).", "With spin–orbit coupling a gap in r²SCAN+U is usually too narrow, so it needn't be nearer the real one than the gap without.", "r²SCAN+U can choose the wrong magnetic order, or give one to a crystal that really has none."], "caution": "Some of these results are doubtful; see the notes after them.", "values": {"formation_energy_eV_per_atom": -1.598, "energy_above_hull_meV_per_atom": 39, "band_gap_eV": 2.71, "gap_is_direct": false, "least_direct_gap_eV": 2.72, "density_g_per_cm3": 4.56, "volume_Å3_per_atom": 39.93, "magnetic_order": "antiferromagnetic", "kind_of_order_is_decided_in_this_method": true, "net_moment_μB_per_formula_unit": 0.0, "band_gap_with_spin_orbit_eV": 2.6, "dimensions_of_bonding": 3, "is_polar": false, "nearest_neighbours_Å": {"Ag–Br": 2.69, "Np–Br": 2.9, "Cs–Br": 3.61}, "neighbours": {"Cs": "9 Br at 3.61 to 4.44 Å and 1 Ag at 4.38 Å", "Ag": "4 Br (2 at 2.69 and 2 at 2.74 Å) [AgBr₄ tetrahedron, angles 97 to 118°]", "Np": "6 Br (2 at 2.90 and 4 at 2.91 Å) [NpBr₆ octahedron, angles 83 to 97°]", "Br1": "2 Np at 2.91 Å (138° apart) and 1 Cs at 3.61 Å", "Br2": "1 Ag at 2.69 Å, 1 Np at 2.90 Å and 2 Cs at 3.61 and 4.05 Å", "Br3": "1 Ag at 2.74 Å, 1 Np at 2.91 Å and 2 Cs at 3.66 and 4.44 Å"}, "lowest_mixture_of_other_formulas": [{"formula": "Cs2NpBr5", "space_group": "Pnma", "share_of_atoms": 0.5, "formation_energy_eV_per_atom": -2.06, "structure_is_by_analogy": true}, {"formula": "AgBr", "space_group": "Fm-3m", "share_of_atoms": 0.25, "formation_energy_eV_per_atom": -0.456, "structure_is_from": "the Materials Project"}, {"formula": "NpBr3", "space_group": "P6_3/m", "share_of_atoms": 0.25, "formation_energy_eV_per_atom": -1.975, "structure_is_by_analogy": true}], "energy_above_that_mixture_meV_per_atom": 39}, "structure": {"cell": {"a": 9.515, "b": 13.143, "c": 10.857, "beta": 109.79}, "sites": [["Cs", "4e", 0, 0.3548, 0.25], ["Ag", "4e", 0, 0.6879, 0.25], ["Np", "4a", 0, 0, 0], ["Br", "4e", 0, 0.0798, 0.25], ["Br", "8f", 0.1087, 0.2017, 0.5938], ["Br", "8f", 0.1957, 0.4276, 0.9424]], "relaxed_in": "r²SCAN+U (U = 1 eV on Np)", "before_relaxation": {"source": "a calculated one from the Alexandria database", "space_group": "C2/c", "cell": {"a": 9.641, "b": 13.241, "c": 11.068, "beta": 110.61}, "sites": [["Cs", "4e", 0, 0.3438, 0.25], ["Ag", "4e", 0, 0.6893, 0.25], ["Np", "4a", 0, 0, 0], ["Br", "4e", 0, 0.0654, 0.25], ["Br", "8f", 0.1026, 0.2008, 0.5921], ["Br", "8f", 0.1957, 0.4359, 0.9301]]}}, "notes_on_the_results": {"notes": ["The lowest orders that were compared lie within 1 meV per magnetic atom of each other, so in this method the crystal would order only below about 10 K, if at all, unless other pairs of spins couple more strongly.", "Through its 4 Br, Ag shares corners with 4 Np. Through its 6 Br, Np shares corners with 4 Ag and 2 Np (Np–Br–Np 138°). That count leaves out Cs.", "Occupations of the f shells' natural orbitals, out of 1 for each spin, with U = 1 eV on Np: Np, majority 1.00 × 4, 0.04 × 2, 0.01 and minority 0.04, 0.03 × 2, 0.01 × 3, 0.00. These 5f orbitals are found without spin–orbit coupling, which would mix them, so the real states are combinations of them.", "The electrons with a U may settle in several states, and this is the lowest that a search found in this cell.", "The band gap is indirect, from Γ to the zone-boundary point k = (0.5, 0.5, −0.5). The least direct gap lies at the zone-boundary point k = (0, 0, 0.5). Here k is in the reciprocal axes of the conventional cell."]}, "run_times": {"relaxation_and_ground_state": ["The learned potential PET-OMat, first guess at the structure, which DFT may not use (16 atoms): 8 s on 4 vCPUs (AMD EPYC).", "r²SCAN+U single point, 9 runs (16 atoms, spin-polarised): from 51 s (12 k-points, light settings) to 17 min (18 k-points) on 4 vCPUs (Intel Xeon), summing to 26 min.", "r²SCAN+U single point, 5 runs (32 atoms, spin-polarised, light settings): from 22 s to 66 s (both of those: 6 k-points) on 16 vCPUs (Intel Xeon), summing to 3.1 min.", "r²SCAN+U search for the lowest filling of the orbitals, 2 runs (16 atoms, 9 k-points, spin-polarised, light settings): 98 s to 9.3 min each on 4 vCPUs (Intel Xeon).", "r²SCAN+U relaxation, 3 runs (16 atoms, spin-polarised): from 3.8 min (63 k-points, 2 steps) to 8.7 min (18 k-points, 16 steps) on 16 vCPUs (Intel Xeon), summing to 18 min.", "r²SCAN+U single point with band energies, 3 runs (16 atoms, spin-polarised): from 41 s (12 k-points, bands at 15 k-points) to 2.9 min (63 k-points, bands at 87 k-points) on 16 vCPUs (Intel Xeon), summing to 5.6 min.", "r²SCAN+U+SOC single point with band energies, 2 runs (16 atoms, 12 k-points): 5.7 min (bands at 15 k-points) and 22 min (with a search for the band edges over many further k-points) on 16 vCPUs (Intel Xeon).", "Together these used 17 vCPU-hours."]}}